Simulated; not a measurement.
{"formula": "Co2Ni5Pd2", "space_group": "C2/m", "property": "magnetic ground state among collinear orders", "method": {"name": "r²SCAN", "program": "dft", "known_error": "On metals of V to Ni other than oxides and halides in our tests, it told rightly whether a magnet has a net moment or is an antiferromagnet in 82 of 96, made strong magnets' net moments 14% too large on average, and gave moments to 13 of 22 that have no magnetic order. Its competing phases and elements may have used any of our builds. Put on one zero, their energies agreed within 0.13 meV per atom in nine of ten, but about one magnetic run in fifty ended in another state."}, "notes": ["The moments are spins alone, and a site's is that within a sphere whose radius is about 0.4 of its atom's shortest bond.", "A label such as Ni1 counts that element's sites, in the structure's order.", "Moments that are too large can reverse the polarisation's sign, as they do in iron.", "r²SCAN puts the magnetic metals Cr, Fe and Co too low in energy beside many of their compounds, so one that has been made can seem unstable, most of all where that element is among its competing phases.", "In our tests r²SCAN made most magnetic metals' net moments too large, a few by over half. A weak moment can be several times too large, and even a large one may not be real."], "caution": "Some of these results are doubtful; see the notes after them.", "structure": {"cell": {"a": 8.363, "b": 2.576, "c": 10.678, "beta": 114.12}, "sites": [["Co", "4i", 0.3293, 0, 0.4455], ["Ni", "2a", 0, 0, 0], ["Ni", "4i", 0.0038, 0, 0.3489], ["Ni", "4i", 0.3321, 0, 0.7618], ["Pd", "4i", 0.3363, 0, 0.122]], "relaxed_in": "r²SCAN", "starting_structure": "a calculated one from the Alexandria database"}, "values": {"magnetic_order": "ferromagnetic", "kind_of_order_is_decided_in_this_method": true, "net_moment_μB_per_formula_unit": 8.12, "magnetisation_T": 0.9, "site_moments_μB": {"Co": 2.03, "Ni1": 0.94, "Ni2": 0.83, "Ni3": 0.82, "Pd": 0.25}, "spin_polarisation_at_fermi_level_percent": -72, "list_of_orders": [{"order": "parallel spins", "energy_meV_per_magnetic_atom": 0}, {"order": "spins opposed in none of the Co–Ni2 pairs at 2.43 Å, none of the Co–Co pairs at 2.46 Å, none of the Co–Ni2 pairs at 2.47 Å and half of the Ni1–Ni3 pairs at 2.68 Å", "energy_meV_per_magnetic_atom": 17.9}, {"order": "spins opposed in none of the Co–Ni2 pairs at 2.43 Å, none of the Co–Co pairs at 2.46 Å, all of the Co–Ni2 pairs at 2.47 Å and none of the Ni1–Ni3 pairs at 2.68 Å", "energy_meV_per_magnetic_atom": 81}, {"order": "spins opposed in all of the Co–Ni2 pairs at 2.43 Å, all of the Co–Co pairs at 2.46 Å, none of the Co–Ni2 pairs at 2.47 Å and none of the Ni1–Ni3 pairs at 2.68 Å", "energy_meV_per_magnetic_atom": 100}]}, "ground_state": {"method": "r²SCAN", "program": "dft", "energy_above_hull_meV_per_atom": 62}, "notes_on_the_results": {"notes": ["By their coarse meshes of k-points, the list's energies can be several meV off.", "The polarisation is averaged over about 0.1 eV, and is negative since it favours the minority spin.", "This is the lowest state found from 45 collinear starts. The list's distances and energies, per Co or Ni atom, are from rougher runs with fewer k-points, on the structure relaxed from parallel spins. With the two compared states relaxed and with the full k-points, the best other state lies 18.1 meV per Co or Ni atom higher. The list leaves out further states, from +84 up."]}}